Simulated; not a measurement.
{"formula": "NbV3Ru6", "space_group": "P2_1/m", "property": "relaxed structure and formation energy", "method": {"name": "r²SCAN", "program": "dft", "known_error": "On alloys and other crystals with few anions or none in our tests, it missed measured formation enthalpies by 0.05 eV per atom and volumes by 1.5% on average. Its competing phases and elements may have used any of our builds. Put on one zero, their energies agreed within 0.13 meV per atom in nine of ten, but about one magnetic run in fifty ended in another state."}, "notes": ["A learned potential took the relaxation's first steps, and DFT finished it. No distortion of lower symmetry was looked for, except any that an order of spins or orbitals brings, so the crystal may be unstable against one.", "The hull is built from a list of measured and predicted phases of these elements, in the same method. Most of those were relaxed by a learned potential and then loosely by DFT, which in a few left the potential's cell as it was.", "In our tests the cohesive energies of 22 transition metals missed by 0.4 eV per atom on average, and a compound carries its elements' errors in proportion.", "The states at the Fermi level are averaged over about 0.1 eV.", "A label such as V1 counts that element's sites, in the structure's order.", "The formation energy is relative to bcc Nb, bcc V and hcp Ru.", "Our list of phases has no other structure of this formula, so none was compared."], "values": {"formation_energy_eV_per_atom": -0.275, "energy_above_hull_meV_per_atom": 32, "cohesive_energy_eV_per_atom": 6.1, "band_gap_eV": 0.0, "states_at_fermi_level_per_eV_per_atom": 0.55, "unenhanced_sommerfeld_coefficient_mJ_per_K2_per_mol_of_atoms": 1.3, "density_g_per_cm3": 10.14, "volume_Å3_per_atom": 13.95, "magnetic_order": "none", "dimensions_of_bonding": 3, "is_polar": false, "nearest_neighbours_Å": {"V–Ru": 2.42, "Nb–Ru": 2.65, "Ru–Ru": 2.65}, "neighbours": {"Nb": "10 Ru at 2.65 to 3.17 Å, 2 Nb at 3.06 Å and 2 V at 3.37 and 3.41 Å", "V1": "10 Ru at 2.51 to 2.84 Å and 3 V (2 at 3.03 and 1 at 3.23 Å)", "V2": "8 Ru at 2.43 to 2.62 Å, 4 V (2 at 2.96 and 2 at 2.98 Å) and 1 Nb at 3.37 Å [1 more Ru at 3.37 Å]", "V3": "8 Ru at 2.42 to 2.68 Å, 5 V (2 at 2.96, 2 at 3.03 and 1 at 3.23 Å) and 1 Nb at 3.41 Å", "Ru1": "4 V (1 at 2.43, 2 at 2.45 and 1 at 2.69 Å), 6 Ru at 2.67 to 2.95 Å and 3 Nb (2 at 2.90 and 1 at 3.17 Å)", "Ru2": "5 V at 2.50 to 2.56 Å, 1 Nb at 2.72 Å and 7 Ru (2 at 2.81, 3 at 2.89 and 2 at 2.92 Å)", "Ru3": "7 V at 2.51 to 2.84 Å and 7 Ru at 2.77 to 3.17 Å", "Ru4": "4 V (2 at 2.50, 1 at 2.62 and 1 at 2.68 Å), 6 Ru at 2.67 to 2.95 Å and 3 Nb (1 at 2.75 and 2 at 2.81 Å)", "Ru5": "8 Ru at 2.65 to 2.86 Å, 2 Nb at 2.65 Å and 2 V at 2.75 Å [cuboctahedron]", "Ru6": "4 V (1 at 2.42, 1 at 2.54 and 2 at 2.59 Å), 8 Ru at 2.65 to 3.17 Å and 1 Nb at 2.77 Å"}, "lowest_mixture_of_other_formulas": [{"formula": "V3Ru5", "space_group": "Pbam", "share_of_atoms": 0.5, "formation_energy_eV_per_atom": -0.29, "structure_is_by_analogy": true}, {"formula": "Nb2VRu5", "space_group": "Pbam", "share_of_atoms": 0.4, "formation_energy_eV_per_atom": -0.313, "structure_is_from": "Alexandria"}, {"formula": "V5Ru3", "space_group": "Cmmm", "share_of_atoms": 0.1, "formation_energy_eV_per_atom": -0.367, "structure_is_from": "Alexandria"}], "energy_above_that_mixture_meV_per_atom": 32}, "structure": {"cell": {"a": 7.781, "b": 4.083, "c": 8.863, "beta": 97.74}, "sites": [["Nb", "2e", 0.0525, 0.25, 0.3858], ["V", "2e", 0.2432, 0.25, 0.0454], ["V", "2e", 0.4422, 0.25, 0.6048], ["V", "2e", 0.6502, 0.25, 0.1776], ["Ru", "2e", 0.19, 0.25, 0.7393], ["Ru", "2e", 0.3832, 0.25, 0.3174], ["Ru", "2e", 0.5446, 0.25, 0.8969], ["Ru", "2e", 0.73, 0.25, 0.4816], ["Ru", "2e", 0.8555, 0.25, 0.7769], ["Ru", "2e", 0.9244, 0.25, 0.0782]], "relaxed_in": "r²SCAN", "before_relaxation": {"source": "a calculated one from the Alexandria database", "space_group": "P2_1/m", "cell": {"a": 7.917, "b": 4.076, "c": 8.909, "beta": 96.93}, "sites": [["Nb", "2e", 0.0556, 0.25, 0.3868], ["V", "2e", 0.2486, 0.25, 0.0465], ["V", "2e", 0.4378, 0.25, 0.6036], ["V", "2e", 0.6583, 0.25, 0.1737], ["Ru", "2e", 0.1819, 0.25, 0.735], ["Ru", "2e", 0.3874, 0.25, 0.3168], ["Ru", "2e", 0.5358, 0.25, 0.8943], ["Ru", "2e", 0.7314, 0.25, 0.4829], ["Ru", "2e", 0.8466, 0.25, 0.7825], ["Ru", "2e", 0.9348, 0.25, 0.0816]]}}, "notes_on_the_results": {"notes": ["The relaxed crystal is itself among the listed phases, one from Alexandria.", "No lower state came from starting with parallel or opposed spins."]}, "run_times": {"relaxation_and_ground_state": ["The learned potential PET-OMat, first guess at the structure, which DFT may not use (20 atoms): 7 s on 4 vCPUs (Intel Xeon).", "r²SCAN single point (20 atoms, 36 k-points, spin-polarised): 62 s on 4 vCPUs (Intel Xeon).", "r²SCAN single point, 12 runs: from 7 s (20 atoms, 144 k-points, light settings) to 1.8 min (40 atoms, 72 k-points, spin-polarised, light settings) on 16 vCPUs, summing to 8.2 min.", "r²SCAN relaxation (20 atoms, 140 k-points, 8 steps): 39 s on 16 vCPUs (Intel Xeon).", "r²SCAN single point with band energies (20 atoms, 150 k-points, bands at 251 k-points): 66 s on 16 vCPUs (Intel Xeon).", "Together these used 2.7 vCPU-hours."]}}